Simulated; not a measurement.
{"formula": "Ti3Ge", "space_group": "Pm-3n", "property": "magnetic moments under pressure", "method": {"name": "r²SCAN, from cells of slightly less and more volume with the shape and atoms relaxed, at 0 K", "program": "dft", "known_error": "In our tests of r²SCAN on three strongly magnetic metals, the net moment's fall with pressure was within 12% of the measured one in two of them, but three times too small in YFe₂, and in 29 crystals whose d ln m/d ln V was 1 or more, another meta-GGA found no magnetic order in half, and typically differed by a factor of two in the rest."}, "caution": "The crystal's structure or ground state is in some doubt; see the notes after the results.", "structure": {"cell": {"a": 5.042}, "sites": [["Ti", "6c", 0.25, 0, 0.5], ["Ge", "2a", 0, 0, 0]], "relaxed_in": "r²SCAN", "starting_structure": "a calculated one from the Alexandria database"}, "values": {"log_moment_slope_with_log_volume": 1.51, "hydrostatic_bulk_modulus_GPa": 129}, "ground_state": {"method": "r²SCAN", "program": "dft", "energy_above_hull_meV_per_atom": 62, "magnetic_order": "ferromagnetic", "kind_of_order_is_decided_in_this_method": false}, "notes_on_the_results": {"notes": ["With 2% less and more volume (steps of 0.02 in ln V), and the shape and atoms relaxed, in the same magnetic order, the pressure changes by +2.68 and −2.47 GPa, which is a bulk modulus of 129 GPa.", "The integral of the spin density's size, which is 0.42 μB per atom, changes by −2.97% when squeezed and by +3.08% when stretched, so d ln m/d ln V is 1.51. The net moment changes by −0.045 and +0.046 μB per formula unit.", "The remaining notes are on the crystal's structure and ground state.", "Another structure of this formula, one built by analogy in space group P4_2/n, lies 55 meV per atom below the crystal.", "Another structure of this formula, one from the Materials Project in space group I-4, lies 45 meV per atom below the crystal.", "The magnetic order is undecided, since the lowest states are too close to rank with confidence. DFT often gives a metal weak moments that the real one lacks, so this one's may not be real."]}, "run_times": {"this_property": ["r²SCAN relaxation in a fixed cell, 3 runs (8 atoms, 686 k-points, spin-polarised, 1 step): 10 to 20 s each on 16 vCPUs (Intel Xeon), summing to 49 s."]}}